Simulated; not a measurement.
{"formula": "Zr5Pb3P", "space_group": "P6_3/mcm", "property": "plasma frequency and Fermi velocity", "method": {"name": "r²SCAN", "program": "The DFT code and BoltzTraP2 26.3.1", "known_error": "In our tests on 28 metals, its plasma frequencies missed the measured ones by 13% in the median and were mostly too high, most of all in the magnets Fe and FeSn, at 1.7 and 2.6 times the measured."}, "notes": ["BoltzTraP2 interpolated the bands from 768 irreducible k-points. The sums over the Fermi surface are at 300 K, without spin–orbit coupling. The plasma frequency is Drude's, unscreened. All electrons are taken to have one mean free path λ, which isn't calculated. Correlations that make electrons heavier are left out."], "values": {"plasma_frequency_eV": 2.5, "rms_fermi_velocity_1e5_m_per_s": 3.25, "resistivity_times_mean_free_path_1e-16_ohm_m2": 26.8, "lowest_plasma_frequency_eV": 2.2, "highest_plasma_frequency_eV": 3.02, "resistivity_times_mean_free_path_along_best_axis_1e-16_ohm_m2": 19.0, "resistivity_times_mean_free_path_along_worst_axis_1e-16_ohm_m2": 33.8}, "structure": {"cell": {"a": 8.689, "c": 6.042}, "sites": [["Zr", "4d", "1/3", "2/3", 0], ["Zr", "6g", 0.2459, 0, 0.25], ["Pb", "6g", 0.6005, 0, 0.25], ["P", "2b", 0, 0, 0]], "relaxed_in": "r²SCAN", "starting_structure": "a calculated one from the Open Quantum Materials Database"}, "ground_state": {"method": "r²SCAN", "program": "dft", "energy_above_hull_meV_per_atom": 0, "magnetic_order": "none"}, "notes_on_the_results": {"notes": ["The plasma frequency is 2.20 eV in the ab plane and 3.02 along c, with a root mean square of 2.50. On their own k-mesh, these sums have 0.50 states per eV and atom at the Fermi level.", "The resistivity times λ is 33.8 × 10⁻¹⁶ Ω m² in the ab plane and 19.0 along c, with a harmonic mean of 26.8."]}, "run_times": {"this_property": ["r²SCAN single point with band energies, 9 runs (18 atoms, 175 k-points): from 15 s (bands at 30 k-points) to 81 s (bands at 768 k-points) on 16 vCPUs (AMD EPYC), summing to 6.0 min.", "BoltzTraP2, band interpolation and Boltzmann transport, 5 runs (18 atoms): from 2 s (11 bands, 60 irreducible k-points) to 9 s (11 bands, 768 irreducible k-points) on 4 vCPUs (AMD EPYC), summing to 21 s.", "Together these used 97 vCPU-minutes."]}}